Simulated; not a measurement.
{"formula": "AgAuTe2", "space_group": "C2/m", "property": "plasma frequency and Fermi velocity", "method": {"name": "r²SCAN+rVV10", "program": "The DFT code and BoltzTraP2 26.3.1", "known_error": "In our tests on 28 metals, its plasma frequencies missed the measured ones by 13% in the median and were mostly too high, most of all in the magnets Fe and FeSn, at 1.7 and 2.6 times the measured."}, "notes": ["BoltzTraP2 interpolated the bands from 1531 irreducible k-points. The sums over the Fermi surface are at 300 K, without spin–orbit coupling. The plasma frequency is Drude's, unscreened. All electrons are taken to have one mean free path λ, which isn't calculated. Correlations that make electrons heavier are left out."], "structure": {"cell": {"a": 7.434, "b": 4.093, "c": 7.002, "beta": 110.66}, "sites": [["Ag", "2a", 0, 0, 0], ["Au", "2d", 0, 0.5, 0.5], ["Te", "4i", 0.2959, 0, 0.7471]], "relaxed_in": "r²SCAN+rVV10", "starting_structure": "a calculated one from the Alexandria database"}, "values": {"plasma_frequency_eV": 5.03, "rms_fermi_velocity_1e5_m_per_s": 8.09, "resistivity_times_mean_free_path_1e-16_ohm_m2": 16.5, "lowest_plasma_frequency_eV": 3.18, "highest_plasma_frequency_eV": 5.87, "resistivity_times_mean_free_path_along_best_axis_1e-16_ohm_m2": 12.5, "resistivity_times_mean_free_path_along_worst_axis_1e-16_ohm_m2": 34.7}, "ground_state": {"method": "r²SCAN+rVV10", "program": "dft", "energy_above_hull_meV_per_atom": 63, "magnetic_order": "none"}, "notes_on_the_results": {"notes": ["The plasma frequency is 5.87 eV along b, 5.59 at 8° from [101] and 3.18 at 4° from [10−1], with a root mean square of 5.03. On their own k-mesh, these sums have 0.37 states per eV and atom at the Fermi level.", "The resistivity times λ is 12.5 × 10⁻¹⁶ Ω m² along b, 13.8 at 8° from [101] and 34.7 at 4° from [10−1], with a harmonic mean of 16.5."]}, "run_times": {"this_property": ["r²SCAN+rVV10 single point with band energies (4 atoms, 480 k-points, bands at 204 k-points): 17 s on 4 vCPUs (Intel Xeon).", "r²SCAN+rVV10 single point with band energies, 4 runs (4 atoms, 480 k-points): from 8 s (bands at 554 k-points) to 14 s (bands at 1,531 k-points) on 16 vCPUs (Intel Xeon), summing to 43 s.", "BoltzTraP2, band interpolation and Boltzmann transport, 3 runs (4 atoms, 3 bands): from 5 s (204 irreducible k-points) to 11 s (1,531 irreducible k-points) on 4 vCPUs (AMD EPYC), summing to 22 s.", "Together these used 14 vCPU-minutes."]}}